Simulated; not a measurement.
{"formula": "Li2HgSnSe4", "space_group": "I-42m", "property": "effective masses", "method": {"name": "r²SCAN+rVV10 without spin–orbit coupling or phonons, as the bare bands' conductivity masses, averaged over each edge's carriers at 300 K", "program": "The DFT code and BoltzTraP2 26.3.1", "known_error": "In our tests against HSE06 with spin–orbit coupling, r²SCAN's mean masses were 8% off for the electrons of 12 semiconductors and 13% off for the holes of nine, which were mostly too light."}, "notes": ["A carrier's mass is the harmonic mean over directions.", "The distance to the next band is the least at one k-point, among the states within 0.1 eV of the edge.", "Spin–orbit coupling on its heavy atoms can change the masses markedly.", "Spin–orbit coupling splits a degenerate valence top, and can make the holes' density-of-states mass lighter.", "The remaining notes are on the crystal's structure and ground state.", "The gap in r²SCAN+rVV10 is typically 20 to 30% too narrow, by our tests.", "With spin–orbit coupling a gap in r²SCAN+rVV10 is usually too narrow, so it needn't be nearer the real one than the gap without."], "structure": {"cell": {"a": 5.92, "c": 11.741}, "sites": [["Li", "4d", 0, 0.5, 0.25], ["Hg", "2a", 0, 0, 0], ["Sn", "2b", 0, 0, 0.5], ["Se", "8i", 0.2397, 0.2397, 0.3675]], "relaxed_in": "r²SCAN+rVV10", "starting_structure": "a calculated one, made by putting other elements into a structure from the Materials Project or the Crystallography Open Database and relaxing it with the learned potential PET-OMat"}, "values": {"electron_mass_mₑ": 0.17, "electron_masses_by_direction_mₑ": {"in the ab plane": 0.16, "along c": 0.21}, "electron_density_of_states_mass_mₑ": 0.17, "effective_density_of_conduction_states_at_300_K_per_cm3": 1.7e+18, "conduction_bottom_at": "Γ", "distance_to_the_next_conduction_band_eV": 1.97, "hole_mass_mₑ": 0.84, "hole_masses_by_direction_mₑ": {"in the ab plane": 0.78, "along c": 0.97}, "hole_density_of_states_mass_mₑ": 2.0, "effective_density_of_valence_states_at_300_K_per_cm3": 6.9e+19, "valence_top_at": "Γ", "distance_to_the_next_valence_band_eV": 0.0}, "ground_state": {"method": "r²SCAN+rVV10", "program": "dft", "energy_above_hull_meV_per_atom": 0, "magnetic_order": "none"}, "notes_on_the_results": {"notes": ["Two bands meet at the valence top, to within 5 meV."]}, "run_times": {"this_property": ["r²SCAN+rVV10 single point with band energies, 2 runs (8 atoms, 75 k-points): 9 s (bands at 30 k-points) and 57 s (bands at 174 k-points) on 4 vCPUs.", "r²SCAN+rVV10 single point with band energies, 4 runs (8 atoms, 75 k-points): from 9 s (bands at 253 k-points) to 14 s (bands at 255 k-points) on 16 vCPUs, summing to 46 s.", "BoltzTraP2, band interpolation and Boltzmann transport (8 atoms, 4 bands, 680 irreducible k-points): 14 s on 4 vCPUs (Intel Xeon).", "Together these used 18 vCPU-minutes."]}}